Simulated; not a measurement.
{"formula": "Nd7AsBr12", "space_group": "R-3", "property": "Bader charges", "method": {"name": "r²SCAN+rVV10, with Bader's analysis of the density", "program": "our DFT code", "known_error": "In our tests on ten compounds of lanthanides with 4f in the core, our DFT code's charge on the lanthanide was 0.03 to 0.08 e higher than VASP's, and no other element's differed by more."}, "notes": ["Sites are numbered by element in the order of the structure's list, and are given only where an element's atoms differ by 0.05 e or more.", "A Bader charge is not an oxidation state: in a salt it's usually smaller, and in an alloy it also counts how the atoms share the space.", "Our own script averages the atoms' charges, and gives any maximum of the density on a bond between two like atoms of a non-metal or metalloid to those atoms.", "Electrons between the atoms, as in an electride, count as an atom's unless the density has a maximum there.", "The remaining notes are on the crystal's structure and ground state.", "Nd is calculated as trivalent, with its 4f electrons held in the core, so their moment and levels are left out. Its PAW file is pslibrary's, regenerated with an added f projector that was set by agreement with VASP.", "Nd is really divalent in salts such as its diiodide, but is held trivalent here. This crystal's salt-forming anions can't take three electrons from each Nd, so it may really hold Nd²⁺, with another gap, volume and energy, or lie above a mixture that does."], "values": {"mean_charges_e": {"Nd": 1.63, "As": -2.25, "Br": -0.76}, "charges_of_unlike_sites_e": {"Nd1": 1.78, "Nd2": 1.6}, "mean_basin_volumes_Å3": {"Nd": 21.5, "As": 32.1, "Br": 38.4}}, "structure": {"cell": {"a": 14.993, "c": 10.007}, "sites": [["Nd", "3a", 0, 0, 0], ["Nd", "18f", 0.0493, 0.1709, 0.3417], ["As", "3b", 0, 0, 0.5], ["Br", "18f", 0.0221, 0.5902, 0.1684], ["Br", "18f", 0.0529, 0.1861, 0.8423]], "relaxed_in": "r²SCAN+rVV10", "starting_structure": "a calculated one from the Alexandria database"}, "ground_state": {"method": "r²SCAN+rVV10", "program": "our DFT code", "energy_above_hull_meV_per_atom": 16, "magnetic_order_without_4f_moments": "none"}, "run_times": {"this_property": ["Our DFT code, r²SCAN+rVV10 single point with Bader charges (20 atoms, 162 k-points): 38 s on 16 vCPUs (Intel Xeon)."]}}